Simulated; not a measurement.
{"formula": "Sr2ZnO3", "space_group": "Immm", "property": "relaxed structure and formation energy", "method": {"name": "r²SCAN", "program": "dft", "known_error": "On oxides and halides in our tests, it missed measured formation enthalpies by 0.07 eV per atom and volumes by 1% on average. Its competing phases and elements may have used any of our builds. Put on one zero, their energies agreed within 0.13 meV per atom in nine of ten, but about one magnetic run in fifty ended in another state."}, "notes": ["A learned potential took the relaxation's first steps, and DFT finished it. No distortion of lower symmetry was looked for, except any that an order of spins or orbitals brings, so the crystal may be unstable against one.", "The hull is built from a list of measured and predicted phases of these elements, in the same method. Most of those were relaxed by a learned potential and then loosely by DFT, which in a few left the potential's cell as it was.", "A label such as O1 counts that element's sites, in the structure's order.", "The formation energy is relative to fcc Sr (ferromagnetic in r²SCAN, unlike the real metal; the moments lower that metal by about 8 meV per Sr atom), hcp Zn and O₂ molecules.", "The gap of an oxide of Zn, Cd, In or tetravalent Sn in r²SCAN is often half the real one."], "caution": "Some of these results are doubtful; see the notes after them.", "structure": {"cell": {"a": 3.478, "b": 3.977, "c": 12.941}, "sites": [["Sr", "4i", 0, 0, 0.3501], ["Zn", "2a", 0, 0, 0], ["O", "2d", 0.5, 0, 0.5], ["O", "4i", 0, 0, 0.1571]], "relaxed_in": "r²SCAN", "before_relaxation": {"source": "a calculated one from the Open Quantum Materials Database", "space_group": "Immm", "cell": {"a": 3.47, "b": 4, "c": 12.909}, "sites": [["Sr", "4i", 0, 0, 0.3496], ["Zn", "2a", 0, 0, 0], ["O", "2d", 0.5, 0, 0.5], ["O", "4i", 0, 0, 0.1583]]}}, "values": {"formation_energy_eV_per_atom": -2.45, "energy_above_hull_meV_per_atom": 90, "cohesive_energy_eV_per_atom": 4.71, "band_gap_eV": 1.45, "gap_is_direct": false, "least_direct_gap_eV": 1.49, "density_g_per_cm3": 5.35, "volume_Å3_per_atom": 14.92, "magnetic_order": "none", "dimensions_of_bonding": 3, "is_polar": false, "nearest_neighbours_Å": {"Zn–O": 1.99, "Sr–O": 2.5}, "neighbours": {"Sr": "7 O (1 at 2.50, 2 at 2.60 and 4 at 2.64 Å)", "Zn": "4 O (2 at 1.99 and 2 at 2.03 Å) [ZnO₄ square]", "O1": "2 Zn at 1.99 Å (180° apart) and 4 Sr at 2.60 Å", "O2": "1 Zn at 2.03 Å and 5 Sr (1 at 2.50 and 4 at 2.64 Å)"}, "shortest_distances_of_other_pairs_Å": {"Sr–Zn": 3.28, "Sr–Sr": 3.48, "Zn–Zn": 3.48}, "lowest_mixture_of_other_formulas": [{"formula": "SrZnO2", "space_group": "Pnma", "share_of_atoms": 0.667, "formation_energy_eV_per_atom": -2.323, "structure_is_from": "the Materials Project"}, {"formula": "SrO", "space_group": "Fm-3m", "share_of_atoms": 0.333, "formation_energy_eV_per_atom": -2.976, "structure_is_from": "the Materials Project"}], "energy_above_that_mixture_meV_per_atom": 90}, "notes_on_the_results": {"notes": ["Through its 7 O, Sr shares faces with 2 Sr, edges with 7 Sr and 4 Zn, and corners with 6 Sr and 1 Zn. Through its 4 O, Zn shares edges with 8 Sr, and corners with 2 Sr and 2 Zn (Zn–O–Zn 180°).", "Another structure of this formula, one built by analogy with a form of Sr₂ZnS₃, in space group Pnma, lies 85 meV per atom below the crystal. That structure has a formation energy of −2.535 eV per atom and 14.6 Å³ per atom, and is listed with 24 atoms in its primitive cell. On its own mesh of k-points, that structure's gap is 3.3 eV in r²SCAN.", "No moments survive from a start with parallel spins.", "The band gap is indirect, from the zone-boundary point k = (0.5, 0.5, 0) to Γ. The least direct gap lies at the zone-boundary point k = (0.5, 0.5, 0). Here k is in the reciprocal axes of the conventional cell."]}, "run_times": {"relaxation_and_ground_state": ["The learned potential PET-MAD, first guess at the structure, which DFT may not use (6 atoms): 12 s on 4 vCPUs (AMD EPYC).", "r²SCAN single point, 2 runs (6 atoms): 8 s (144 k-points, spin-polarised) and 10 s (480 k-points) on 4 vCPUs (AMD EPYC).", "r²SCAN relaxation (6 atoms, 144 k-points, 6 steps): 8 s on 4 vCPUs (AMD EPYC).", "r²SCAN single point with band energies, 2 runs (6 atoms, 144 k-points): 6 s (bands at 9 k-points) and 9 s (bands at 111 k-points) on 4 vCPUs (AMD EPYC).", "Together these used 3.5 vCPU-minutes."]}}